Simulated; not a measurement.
{"formula": "KZnMnBr5", "space_group": "C2/c", "property": "electric field gradients and quadrupole couplings", "method": {"name": "r²SCAN+U+rVV10 (U = 1.7 eV on Mn)", "program": "dft", "known_error": "In our tests on 74 crystals, none a known magnet or with a U, 83 quadrupole couplings lay typically 10% from the measured ones, but small ones can be far off, and in four salts with nearly degenerate d orbitals Fe's Mössbauer splittings were mostly 1.6 to 3 times too large."}, "notes": ["The gradients are for atoms at rest. Vzz is the tensor's principal value of largest size. A coupling is the size of eQVzz/h, for the isotope's tabulated quadrupole moment Q (Stone, IAEA, INDC(NDS)-0833, 2021). A site's number counts its element's sites in the structure's order.", "The gradients are those of the magnetic state, whose order, uneven filling of the orbitals or slight distortion can give a site a gradient or an asymmetry that the structure's symmetry forbids. Where it makes a site's atoms differ, the largest is given. An NQR line leaves out the hyperfine field of that order, which would split it.", "The remaining notes are on the crystal's structure and ground state.", "In our tests on five chlorides and bromides, the gap in r²SCAN with a U was up to 1.5 eV too narrow.", "r²SCAN+U+rVV10 can choose the wrong magnetic order, or give one to a crystal that really has none."], "values": {"sites": {"K": {"Vzz_1e21_V_per_m2": 1.75, "asymmetry": 0.1, "isotope": "39K", "quadrupole_coupling_size_MHz": 2.55, "highest_NQR_line_MHz": 1.28}, "Zn": {"Vzz_1e21_V_per_m2": -1.14, "asymmetry": 0.46, "isotope": "67Zn", "quadrupole_coupling_size_MHz": 3.37, "highest_NQR_line_MHz": 0.974}, "Mn": {"Vzz_1e21_V_per_m2": -3.85, "asymmetry": 0.46, "isotope": "55Mn", "quadrupole_coupling_size_MHz": 30.7, "highest_NQR_line_MHz": 8.87}, "Br1": {"Vzz_1e21_V_per_m2": 20.2, "asymmetry": 0.51, "Vzz_axis": "along c", "isotope": "79Br", "quadrupole_coupling_size_MHz": 151, "highest_NQR_line_MHz": 78.5}, "Br2": {"Vzz_1e21_V_per_m2": 21.8, "asymmetry": 0.51, "Vzz_axis": "at 15° to its shortest bond (to Zn)", "isotope": "79Br", "quadrupole_coupling_size_MHz": 163, "highest_NQR_line_MHz": 85.0}, "Br3": {"Vzz_1e21_V_per_m2": 23.4, "asymmetry": 0.33, "Vzz_axis": "towards a neighbouring Zn", "isotope": "79Br", "quadrupole_coupling_size_MHz": 174, "highest_NQR_line_MHz": 88.7}}}, "structure": {"cell": {"a": 9.016, "b": 11.936, "c": 9.579, "beta": 112.19}, "sites": [["K", "4e", 0, 0.3506, 0.25], ["Zn", "4e", 0, 0.6852, 0.25], ["Mn", "4a", 0, 0, 0], ["Br", "4e", 0, 0.0799, 0.25], ["Br", "8f", 0.1225, 0.2047, 0.6134], ["Br", "8f", 0.1874, 0.4294, 0.9473]], "relaxed_in": "r²SCAN+U+rVV10 (U = 1.7 eV on Mn)", "starting_structure": "a calculated one from the Alexandria database"}, "ground_state": {"method": "r²SCAN+U+rVV10", "program": "dft", "energy_above_hull_meV_per_atom": 24, "magnetic_order": "antiferromagnetic"}, "notes_on_the_results": {"notes": ["By Löwdin's projections, Br1's p orbital along the axis of Vzz holds 1.78 electrons, and the two across it 1.93 each on average; Br2's p orbital along the axis of Vzz holds 1.78 electrons, and the two across it 1.93 each on average; Br3's p orbital along the axis of Vzz holds 1.78 electrons, and the two across it 1.94 each on average. These counts move charge from anions to cations, so they compare only between sites with like neighbours, and to about 0.03 electron. In our tests an imbalance of under 0.2 electron followed the gradient poorly."]}, "run_times": {"this_property": ["r²SCAN+U+rVV10 single point with electric field gradients (32 atoms, 48 k-points, spin-polarised): 2.0 min on 16 vCPUs (Intel Xeon).", "r²SCAN+U+rVV10 single point (32 atoms, 48 k-points, spin-polarised): 2.9 min on 16 vCPUs (Intel Xeon).", "Together these used 79 vCPU-minutes."]}}